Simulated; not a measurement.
{"series": "Ions by the loss of H from BH₃₋ₙ(NH2)ₙ, in the gas", "what_changes": "the number of H ligands that NH2 replaces, n", "about": "These values are gathered from the members' own records, and the series may have further members that aren't given here. A pair of members is compared in the methods that have both. The methods disagree on it if two put it in opposite orders, each by more than any stated margin, and it's otherwise too close to tell if one is within that margin. Signs are counted likewise. A percentage is null where the mean size is within the margin. Agreement between methods doesn't show that they're right.", "quantities": [{"quantity": "the threshold at 0 K of dissociative attachment, with the electron on what is lost, in eV"}, {"quantity": "the threshold at 0 K of dissociative ionisation, in eV", "methods_and_checks": ["A threshold is the least energy that an electron has to bring for the parts at rest, with no barrier or resonance calculated, and a negative one means that the step gives out energy. Single points in PySCF, in a triple-zeta basis with diffuse functions (quadruple zeta for CCSD(T)), on ωB97X-D3(BJ) structures, with a shared spin–orbit shift and, unless the value is vertical, zero-point energy. A member may never have been made. Each ion has the lowest form that any start reached. Other isomers weren't searched for, and may lie lower. The check that follows covers only the members that are marked as within it. On 16 measured thresholds of dissociative ionisation (of halomethanes, three hydrides and three carbonyls), ωB97M-V is off by a mean of 0.25 eV (2.1%), which passes the limit of 3% that was set beforehand, as do its trends."], "members": [{"member": "e⁻ + BH3 → BH2⁺ + H + 2 e⁻", "ωB97M-V": 12.68, "PBE0-D3(BJ)": 12.74, "r²SCAN-D4": 12.83, "B2GP-PLYP-D3(BJ)": 12.61, "CCSD(T)": 12.69}, {"member": "e⁻ + BH2(NH2) → BH(NH2)⁺ + H + 2 e⁻", "ωB97M-V": 11.34, "PBE0-D3(BJ)": 11.38, "r²SCAN-D4": 11.4, "B2GP-PLYP-D3(BJ)": 11.33, "CCSD(T)": 11.44}, {"member": "e⁻ + BH(NH2)2 → B(NH2)2⁺ + H + 2 e⁻", "ωB97M-V": 10.27, "PBE0-D3(BJ)": 10.26, "r²SCAN-D4": 10.28, "B2GP-PLYP-D3(BJ)": 10.27, "CCSD(T)": 10.4}], "agreement": {"margin": 0.05, "all methods": {"on_each_member's_sign": {"agree": 3, "disagree": 0}, "on_each_pair's_order": {"agree": 3, "disagree": 0}}, "PBE0-D3(BJ) against ωB97M-V": {"on_each_member's_sign": {"agree": 3, "disagree": 0}, "on_each_pair's_order": {"agree": 3, "disagree": 0}, "mean_difference": 0.03, "mean_absolute_difference_as_percent_of_the_mean_size": 0.3, "mean_absolute_difference_in_changes_between_members_as_percent_of_their_mean_size": 2.9}, "r²SCAN-D4 against ωB97M-V": {"on_each_member's_sign": {"agree": 3, "disagree": 0}, "on_each_pair's_order": {"agree": 3, "disagree": 0}, "mean_difference": 0.0733, "mean_absolute_difference_as_percent_of_the_mean_size": 0.6, "mean_absolute_difference_in_changes_between_members_as_percent_of_their_mean_size": 5.8}, "B2GP-PLYP-D3(BJ) against ωB97M-V": {"on_each_member's_sign": {"agree": 3, "disagree": 0}, "on_each_pair's_order": {"agree": 3, "disagree": 0}, "mean_difference": -0.0267, "mean_absolute_difference_as_percent_of_the_mean_size": 0.2, "mean_absolute_difference_in_changes_between_members_as_percent_of_their_mean_size": 2.9}, "CCSD(T) against ωB97M-V": {"on_each_member's_sign": {"agree": 3, "disagree": 0}, "on_each_pair's_order": {"agree": 3, "disagree": 0}, "mean_difference": 0.08, "mean_absolute_difference_as_percent_of_the_mean_size": 0.7, "mean_absolute_difference_in_changes_between_members_as_percent_of_their_mean_size": 5.0}}}, {"quantity": "the threshold at 0 K of dissociative attachment, with the electron on what remains, in eV"}]}